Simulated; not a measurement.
{"film": "amorphous In–Ga–Zn oxide (In:Ga:Zn = 5:1:6)", "defect": "one added H", "method": "Plane-wave PAW DFT in VASP 6.6.1, with the potentials In_d, Ga_d_GW, Zn, O and H, at 450 eV, in a periodic amorphous cell of about 72 metal atoms, made self-consistent at the one k-point (¼, ¼, ¼). Each run begins with a rough one in PBEsol, which in a charged cell gives a BRMIX warning, as it starts from neutral atoms. Every run is a single point at a structure that r²SCAN relaxed in our DFT code, in a cell that a learned potential had quenched. A defect's structure is a minimum from a search about one site. It needn't be the lowest there, nor its charge the stable one. The cell has one defect for about 100 O, and a uniform background cancels any charge. Its O are matched to the perfect film's by the least movement, which also names any vacant site, and a distance from the defect is from the nearest of that site and its H. r²SCAN and LAK are meta-GGAs, and HSE06 is a screened hybrid. A quadrupole coupling, as NMR sees it, is C_Q = eQV_zz/h, where V_zz is the largest principal value in size of the electric field gradient at the nucleus, with the atoms at rest and no spin. η is that tensor's asymmetry, from 0 to 1, and near 1 the sign of C_Q means little. Q is 2.85783 for ²H, −25.58 for ¹⁷O, 772 for ¹¹⁵In, 107 for ⁷¹Ga and 122 for ⁶⁷Zn, in mb (Pyykkö, Mol. Phys. 116, 1328, 2018), the last good to 8%. The cores are frozen, so their polarisation is left out. The atoms described are any H, any hydroxyl's O, the nearest metal to any H on metal and, where electrons are trapped, the nearby metal or pair of metals whose spheres gain most s electrons in r²SCAN. Beside an H, those must also match the metals that hold the electrons in our DFT code. If that leaves no O or no metal, the most changed one is added, which is that within 4 Å whose 1s level the defect moves most, up or down. In, Ga and Zn count as bonded to O within 2.65, 2.35 and 2.5 Å, and to H within 2.45, 2.2 and 2.25, and H to O within 1.3.", "film's_making": "The film is modelled by 7 cubic, periodic and stoichiometric cells of 162 atoms, with no surface and no hydrogen of their own. A learned potential cooled each from a melt, at 10 K/ps from 1,900 to 700 K, at no pressure. 1 more of this film's cells was dropped for beginning to crystallise. r²SCAN relaxed the cells to zero pressure, though a cube keeps a shear stress of about 1 GPa, and aged them: it put a vacancy (neutral, and +2) or a proton at each O, or a hydride beside each metal atom, relaxed, undid that and relaxed again, and kept any form that was over 0.04 eV lower with no O–O or metal–metal bond. A wider search can still find lower ones. A sputtered or ALD film isn't made so, and its structure may differ.", "known_errors": "Against PySCF's r²SCAN with all electrons in 11 small molecules, the gradients at In, Ga and Zn were on average 10 to 12% too small with the usual potentials, and 2 to 4% with semicore ones, which free the next s and p shells. With either they were about 4% too small at O, and 3% too large at H. In four cells of amorphous InGaZnO₄, semicore potentials raised In's by 10%, Ga's by 9% and Zn's by 4%. No value here is corrected for that. In five defects' cells with the usual potentials, a cutoff of 600 eV or four k-points moved an element's in r²SCAN by under 1% on average. No larger cell was tried, and no second code has repeated a film.", "lab_check": "Against seven measured couplings of Zn, Ga and O in crystalline oxides and hydroxides, r²SCAN's median miss was 20%, which misses our bar of 15%, LAK's 20% and HSE06's 18%. r²SCAN's were 20 to 26% too small at three Ga, 43% at the one Zn, and up to 17% too large at three O. With semicore potentials, which we tried afterwards, its median miss was 18%. We found none at In or H, or in a film.", "series": "Quadrupole couplings: added H atoms in amorphous In–Ga–Zn oxide (In:Ga:Zn = 5:1:6)", "cell": {"name": "cell 1, site 103", "atoms_with_no_defect": "In30 Ga6 Zn36 O90", "side_Å": 12.66, "film's_density_g/cm³": 6.14}, "charge": "+1", "hydrogen_is": "a hydroxyl", "atoms_within_4_Å_of_the_defect_or_described_below,_by_their_numbers_in_this_cell,_xyz_in_Å": "H 162: 0.00 0.00 0.00; O 110: -0.25 0.92 -0.13; O 135: 1.26 -2.02 0.00; Zn 69: -0.51 -2.53 -0.34; Zn 41: -0.59 1.78 1.84; In 29: 1.53 2.08 -0.49; O 145: 0.57 0.27 2.55; Zn 50: -2.34 1.36 -0.49; O 72: 2.34 0.27 -1.47; Zn 36: 1.28 -1.26 -2.14; Zn 46: 1.35 -1.72 1.91; O 111: -2.33 -1.75 0.17; O 114: -2.50 0.96 1.52; O 113: -2.07 0.53 -2.27; O 160: -0.51 -2.17 -2.28; Ga 34: -2.68 -0.84 1.76; Zn 51: -0.36 1.24 -3.10; O 103: 0.60 3.17 1.14; Zn 43: -3.09 -1.04 -1.63; O 126: 0.56 2.75 -2.33; O 144: 3.13 1.59 1.08; In 23: 3.91 -0.12 0.11; O 77: 0.54 -0.31 -3.89", "about_this_form": ["The film doesn't go back once this defect is undone, so its changes include a lasting rearrangement."], "nuclei": [{"nucleus": "²H of atom 162", "is": "a hydroxyl's H", "neighbours_(and_how_many_O_each_metal_has)": "nearest O at 0.966 and 2.38 Å; its O has In at 2.16 Å (6 O), Zn at 2.16 Å (5 O), Zn at 2.18 Å (5 O)", "C_Q_MHz": {"r²SCAN": 0.302, "LAK": 0.303, "HSE06": 0.304}, "η": {"r²SCAN": 0.04, "LAK": 0.04, "HSE06": 0.04}}, {"nucleus": "¹⁷O of atom 110", "is": "a hydroxyl's O", "neighbours_(and_how_many_O_each_metal_has)": "In at 2.16 Å (6 O), Zn at 2.16 Å (5 O), Zn at 2.18 Å (5 O); H at 0.966 Å", "from_the_defect_Å": 0.97, "in_the_perfect_film": "Zn at 1.96 Å (4 O), Zn at 2.06 Å (5 O), Zn at 2.10 Å (5 O), In at 2.15 Å (6 O)", "moved_from_there_Å": 0.19, "in_the_perfect_film_in_r²SCAN": {"C_Q_MHz": 3.27, "η": 0.72}, "C_Q_MHz": {"r²SCAN": -7.04, "LAK": -7.37, "HSE06": -7.05}, "η": {"r²SCAN": 0.61, "LAK": 0.55, "HSE06": 0.63}}, {"nucleus": "⁶⁷Zn of atom 46", "is": "the most changed metal within 4 Å", "neighbours": "O at 1.94, 1.95, 1.97 and 2.23 Å; nearest metal Zn at 3.03 Å", "from_the_defect_Å": 2.9, "in_the_perfect_film": "O at 1.91, 1.97, 1.98 and 2.22 Å; nearest metal Zn at 2.97 Å", "moved_from_there_Å": 0.1, "in_the_perfect_film_in_r²SCAN": {"C_Q_MHz": 27.2, "η": 0.19}, "C_Q_MHz": {"r²SCAN": 25.4, "LAK": 25.9, "HSE06": 25.9}, "η": {"r²SCAN": 0.17, "LAK": 0.17, "HSE06": 0.17}}], "other_atoms_within_4_Å": {"columns": "the atom (and its neighbours), its distance from the defect in Å, C_Q in MHz in the perfect film in r²SCAN, the same here in r²SCAN, LAK and HSE06, and η here in r²SCAN", "rows": ["O 135 (Zn4) 2.38 4.56 2.63 2.44 2.73 0.78", "Zn 69 (4 O) 2.61 21.1 -20.3 -20.4 -21.4 0.48", "Zn 41 (5 O) 2.63 -16.3 19.4 20.0 19.7 0.77", "In 29 (6 O) 2.63 105 94 93 99 0.37", "O 145 (In2Zn2) 2.63 1.94 2.05 1.96 2.09 0.14", "Zn 50 (5 O) 2.75 13.1 10.7 11.0 11.2 0.86", "O 72 (In2Zn2) 2.77 -2.20 -2.01 -1.91 -2.10 0.65", "Zn 36 (5 O) 2.79 16.1 -17.3 -17.8 -17.9 0.74", "O 111 (GaZn3) 2.92 -2.41 -2.73 -2.59 -2.87 0.51", "O 114 (InGaZn2) 3.08 -2.23 -2.35 -2.23 -2.46 0.76", "O 113 (Zn4) 3.12 -3.81 -3.81 -3.67 -3.92 0.36", "O 160 (InZn3) 3.19 -3.02 3.54 3.33 3.70 0.31", "Ga 34 (4 O) 3.32 18.1 17.8 17.9 18.6 0.47", "Zn 51 (4 O) 3.36 -14.0 -14.0 -14.2 -14.4 0.59", "O 103 (In2Zn) 3.42 5.33 4.94 4.62 5.20 0.73", "Zn 43 (4 O) 3.64 21.9 20.6 21.0 20.8 0.25", "O 126 (InZn3) 3.64 -2.42 -2.45 -2.39 -2.48 0.33", "O 144 (In4) 3.67 -2.52 -2.35 -2.23 -2.46 0.55", "In 23 (6 O) 3.91 -236 -213 -211 -224 0.38", "O 77 (In2Zn2) 3.94 -1.86 -1.98 -1.87 -2.06 0.31"]}, "run_times": ["r²SCAN ground state, with core levels and field gradients, in VASP, 2 runs (162 to 163 atoms): 692 to 756 s each on 16 vCPUs (AMD EPYC).", "LAK ground state, with core levels and field gradients, in VASP (163 atoms): 735 s on 16 vCPUs (AMD EPYC).", "HSE06 ground state, with core levels and field gradients, in VASP (163 atoms): 3,005 s on 16 vCPUs (AMD EPYC)."]}